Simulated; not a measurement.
{"formula": "As2Te3", "space_group": "R-3m", "property": "effective masses", "method": {"name": "r²SCAN+rVV10 without spin–orbit coupling or phonons, as the bare bands' conductivity masses, averaged over each edge's carriers at 300 K", "program": "The DFT code and BoltzTraP2 26.3.1", "known_error": "In our tests against HSE06 with spin–orbit coupling, r²SCAN's mean masses were 8% off for the electrons of 12 semiconductors and 13% off for the holes of nine, which were mostly too light."}, "notes": ["A carrier's mass is the harmonic mean over directions.", "The distance to the next band is the least at one k-point, among the states within 0.1 eV of the edge.", "Spin–orbit coupling on its heavy atoms can change the masses markedly.", "Coordinates of k are in the reciprocal axes of the conventional cell.", "The remaining notes are on the crystal's structure and ground state.", "A real form can lie above another if it is made at high pressure or temperature. DFT can also misrank two forms, as r²SCAN puts rutile above anatase, and hcp Co above bcc.", "The ground state's two gaps alone don't show whether spin–orbit coupling has inverted the bands."], "caution": "The crystal's structure or ground state is in some doubt; see the notes after the results.", "values": {"electron_mass_mₑ": 0.083, "electron_masses_by_direction_mₑ": {"in the ab plane": 0.07, "along c": 0.13}, "electron_density_of_states_mass_mₑ": 0.26, "effective_density_of_conduction_states_at_300_K_per_cm3": 3.4e+18, "conduction_bottom_at": "near k = (0, 0.1, 1.18)", "distance_to_the_next_conduction_band_eV": 0.29, "hole_mass_mₑ": 0.25, "hole_masses_by_direction_mₑ": {"in the ab plane": 0.27, "along c": 0.21}, "hole_density_of_states_mass_mₑ": 1.0, "effective_density_of_valence_states_at_300_K_per_cm3": 2.5e+19, "valence_top_at": "near k = (0, 0.13, 1.23)", "distance_to_the_next_valence_band_eV": 0.24}, "measured": ["Measured on As2Te3 (C2/m): electron mass 0.36 m_e (300 K).", "Measured on As2Te3 (monoclinic, P21/c): hole mass 0.5 m_e (density-of-states)."], "structure": {"cell": {"a": 4.048, "c": 29.963}, "sites": [["As", "6c", 0, 0, 0.3949], ["Te", "3a", 0, 0, 0], ["Te", "6c", 0, 0, 0.2188]], "relaxed_in": "r²SCAN+rVV10", "starting_structure": "a calculated one from the Materials Project"}, "ground_state": {"method": "r²SCAN+rVV10", "program": "dft", "energy_above_hull_meV_per_atom": 17, "magnetic_order": "none"}, "notes_on_the_results": {"notes": ["The remaining notes are on the crystal's structure and ground state.", "The crystal lies 17 meV per atom above another structure of this formula, a measured one (COD 9017478) in space group C2/m, whose strongest bonds, judged by their lengths, form chains.", "In r²SCAN+rVV10, a gap as narrow as this crystal's is often half the real one, or less."]}, "run_times": {"this_property": ["r²SCAN+rVV10 single point with band energies, 2 runs (5 atoms, 200 k-points): 7 s (bands at 49 k-points) and 18 s (bands at 1 k-point) on 4 vCPUs.", "r²SCAN+rVV10 single point with band energies, 5 runs (5 atoms, 200 k-points): from 8 s (bands at 244 k-points) to 11 s (bands at 268 k-points) on 16 vCPUs, summing to 44 s.", "BoltzTraP2, band interpolation and Boltzmann transport (5 atoms, 5 bands, 787 irreducible k-points): 37 s on 4 vCPUs (Intel Xeon).", "Together these used 16 vCPU-minutes."]}}